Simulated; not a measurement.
{"title": "A matched pair for the selective deposition of Mo: Mo(CO)₆, with BuCCH as the inhibitor, on TiN(100) and on SiO₂", "precursor": "Mo(CO)₆ [hexacarbonylmolybdenum]", "inhibitor": "BuCCH [1-hexyne]", "co-reactant": "H₂ [hydrogen]", "series": ["Selective deposition: each precursor, after BuCCH [1-hexyne], on two surfaces. The first is bare TiN(100), and the second is amorphous SiO₂ with 4.1 OH per nm²", "Selective deposition: Mo(CO)₆ [hexacarbonylmolybdenum], after each inhibitor, on two surfaces. The first is bare TiN(100), and the second is amorphous SiO₂ with 4.1 OH per nm²"], "method": "Plane-wave PAW DFT, on periodic slabs. Learned potentials quenched any glass and proposed the poses and paths, and r²SCAN+rVV10 refined the lowest, so it gives the structures, bond lengths and charges. The other functionals' energies are single points on those structures, with hybrids only where the slab has a gap. A lower pose or path may exist, and only a few sorts of first reaction were searched. On a layer those were up to three sorts at what is left of the surface, and one attack on the inhibitor.", "known_errors": "Such calculations failed our test of whether they predict a measured selectivity. A kinetic rule, which we fixed beforehand, turned their energies into a call of growth on one surface, on the other, or with no selectivity. It was right for 22 of 50 published cases (44%), where always saying “no selectivity” is right for 25. Of the 25 selective cases it got 6 and had 3 backwards, and it called 9 of the other 25 selective. Where all the functionals agreed it was right for 19 of 38. On 24 further cases it got 11, as does that same guess. This tests the slabs, the energies and that rule together, and says nothing of any one energy's accuracy. The simpler comparisons of rates that are given here weren't tested themselves, and neither they nor the methods' agreement should be read as a forecast of whether or where a film grows. Each surface is one small, ideal patch, which is taken to stay as it is. A rate is that of the most reactive site that was found, however scarce, so a face with few such sites can seem as reactive as one with many. Steps, grain boundaries, dirt, later reactions, the precursor's decomposition in the gas and the growth of nuclei are left out, so a ratio of first steps' rates isn't a film's selectivity. This method's transition states missed our check against measurements: r²SCAN+rVV10 put 18 of 19, mostly of small molecules on silicon and metals, lower against the gas than experiments do, and was off by 0.38 eV on average (76% of their mean size, or 3.7 decades in a rate at 250 °C), and rev-vdW-DF2 by 0.30 eV (59%). A second check judged r²SCAN+rVV10's mean errors by pass marks that we fixed beforehand. Its measurements are mostly of small molecules, and its desorptions mostly of weakly bound ones, near 200 K. The 55 free-energy barriers to desorption from metals were 22% off, mostly too high, which passes, but is no better than guessing one value for all (rev-vdW-DF2 was 30% off, mostly too low, and misses). Without Au and Ag r²SCAN+rVV10's error is 32%, which would miss. The 31 on bare oxides and graphite were 18% off, which passes (rev-vdW-DF2 was 29% off, and misses). The 20 prefactors of desorption were 1.5 decades off, mostly too high, which only just passes, but is no better than guessing one value for all. The 16 free-energy barriers to a first reaction on metals were 26% off, mostly too low, which misses (rev-vdW-DF2 was 26% off, mostly too low, and misses). The 14 free-energy barriers to a layer's decomposition on metals were 51% off, mostly too high, which misses, and is no better than guessing one value for all (rev-vdW-DF2 was 50% off, and misses). The worst was four times too high, in a perfect layer that left its fragments no free site, and 3 more layers gave no value. The 10 chances that a precursor reacts at a collision were 4.2 decades off, too high in 8, which misses, and is no better than guessing one value for all (rev-vdW-DF2 was 4.0 decades off, too high in 8, and misses). About half of those references are our estimates from the dose that saturates a face, whereas the calculation is for its best site. The 12 chances that H₂ or CH₄ reacts at a collision with a metal were 1.6 decades off, too high in 12, which passes (rev-vdW-DF2 was 1.0 decades off, too high in 10, and passes). The 43 full layers' densities were 27% off, which misses. On metals the outcome was right for 42 of 43 molecules that react on heating, and 18 of 27 that leave whole, which misses. Another 5 of its slowest cases hadn't ended. No rate was checked for a precursor of Mo, Ru or Hf, on a native oxide, or for any precursor on a layer. The SiO₂ slab isn't in its lowest form. The values here count from the slab as it was prepared, unless they say otherwise.", "definitions": "Energies are electronic ones, in eV, with no zero-point term. A binding energy, a top and a reaction energy count from the surface and the molecule apart, and are negative where they lie lower. A reaction's top is its highest saddle, or what stands in for one, and its products may lie higher still. Its barrier is that top above the whole molecule's bound state, as it's given. No barrier was searched between that state and the gas or a path's start, so the desorption barrier is taken as the binding's size. A reaction's values are those of the site where its path was followed, and its product may lie lower at another. A table of the fastest reaction's rates takes each method's own fastest at each temperature. But on a layer each reaction's way in from the gas was followed too, and gives the top where it's the harder step. A layer's loss counts from the intact layer, with any co-reactant apart. It's that of one of the better-held molecules, so a weaker one may go sooner, and the last ones later. A method that has no value for it is given r²SCAN+rVV10's in the fates. Those and the uptakes are a freshly dosed layer's, before any co-reactant. A star marks what is bound to the surface, and ·H a molecule or ligand that has taken up a hydrogen.", "rates": {"about": "Rates are by transition-state theory, from each named method's energies on r²SCAN+rVV10's structures, with a value for each temperature. The spread is the range of the methods' logarithms. rev-vdW-DF2 and optB88-vdW are close kin, so their agreement shows little. Gases are ideal, with their translation, rigid rotation, symmetry number and spin. Calculated vibrations are r²SCAN+rVV10's harmonic ones, of the whole molecule and of the surface's light atoms that it engages. A small imaginary one counts as real, and any under 50 cm⁻¹ is raised to that. Estimated vibrations come from a rule of ours, which turns a gas's rigid motions into soft vibrations and is fitted to calculated ones, so their prefactors are only typical ones. On 919 calculated states, most of them outside that fit, it misses the free energy's thermal part by 12% on average (about 13-fold in a rate at 280 °C), and by far more with bulky ligands, so it's shifted to match a like calculated state where there is one. For a bulky precursor that is bonded or reacting on an insulator's layer, that shift instead comes from fits of ours to how tightly its structure is held, made on about 4,000 calculated states. With each face left out in turn, they miss those states' thermal part by 5% on average (about threefold in a rate at 250 °C). They're less sure in the most crowded states, and at a top that is no saddle. On a conductor's layer the same fits are used, and are less sure, since they were made on insulators. They're corrected there by half of their mean miss on the clean face, for that precursor or else for others. Every site is taken to cover 0.2 nm², to match the calculated one, to ignore its neighbours and to trap each molecule that strikes it while it's empty. Desorption follows from that by detailed balance. “At once” marks a constant over kT/h, about 10¹³ s⁻¹, where this theory fails and no spread is given. A reaction's rate is how fast an unreacted site is converted for good, if that were its only reaction. A product can fall back until its by-product leaves, or until a further step uses it up, which is assumed to take a second. Only the time that a site spends unreacted is counted, so a rate can exceed that step's. A layer's group that leaves as a molecule counts as lost only once it's in the gas. An H atom that splits off an arriving molecule on a metal is assumed not to return. The rate includes the wait for a molecule, so it can't exceed the collisions, and methods that all reach that limit may still differ on the barrier. Tunnelling, other conformers and a weakly bound molecule's free gliding are left out, so the spread isn't the whole error. These are single steps on an ideal face, and not rates of growth.", "celsius": [150, 250, 350], "pressures_Pa": {"precursor": 10, "inhibitor": 100, "co-reactant": 100}}, "surfaces": {"TiN(100)": {"is": "bare TiN(100)", "work_function_eV": {"r²SCAN+rVV10": 2.79}}, "SiO₂": {"is": "amorphous SiO₂ with 4.1 OH per nm²", "note": "This is one patch of 1.5 nm² of one glass, whose sites differ from each other and from other patches'. It has strained small rings, and hollows about 5 Å deep.", "slab's_band_edges_from_the_vacuum_eV": {"r²SCAN+rVV10": {"highest_filled": -8.15, "lowest_empty": -1.93}, "HSE06-D3(BJ)": {"highest_filled": -9.09, "lowest_empty": -1.75}}}}, "precursor_on_the_clean_surfaces": {"TiN(100)": {"whole_molecule": {"held_by": "2 bonds between its C and the face's Ti and 4 bonds between its O and the face's Ti", "shortest_distances_Å": {"its C to the face's Ti": 2.12, "its O to the face's Ti": 2.11}, "its_most_stretched_bond": "Mo–C, by 9%", "bader_charge_of_the_bound_molecule_e": -1.31, "binding_energy_eV": {"r²SCAN+rVV10": -1.66, "rev-vdW-DF2": -1.1, "optB88-vdW": -1.33, "spread": "0.56 eV (34%)"}, "vibrations": "calculated", "desorption": {"log10_prefactor_per_second_at_250_C": 19.5, "log10_rate_constant_per_second": {"r²SCAN+rVV10": [0.3, 4.0, 6.5], "rev-vdW-DF2": [7.0, 9.4, 11.0], "optB88-vdW": [4.2, 7.2, 9.1], "spread": [6.7, 5.4, 4.5]}}}, "fastest_reaction_by_r²SCAN+rVV10_at_250_C": {"equation": "Mo(CO)₆ → Mo(CO)₅* + CO* (one of its paths)", "doubts": ["Some of these results are doubtful; see the notes after them."], "sort": "scission of its Mo–CO bond", "lengths_at_its_top_Å": {"Mo–C, parting": 2.5}, "bader_charge_of_the_gas's_atoms_at_its_end_e": -1.59, "reaction_energy_eV": {"r²SCAN+rVV10": -2.49, "rev-vdW-DF2": -1.81, "optB88-vdW": -2.11, "spread": "0.68 eV (27%)"}, "vibrations": "calculated", "log10_prefactor_per_second_at_250_C": 13.7, "notes_on_the_results": {"doubts": ["Its saddle is DFT's version of a proposed path's top, and wasn't joined to the reactants and the product, so a higher one may lie on the way.", "Its reaction energy is that of a lower form of the product, to which no way was calculated."]}}, "other_reactions": [{"equation": "Mo(CO)₆ → MoC₆O₆*, with new covalent bonds", "no_result": "DFT followed it, but its top, its product or its rate was unsound, so its values are left out. As calculated it wasn't clearly faster than those that are given, though it might be."}, {"equation": "Mo(CO)₆ → Mo(CO)₅* + CO* (one of its paths)", "doubts": ["Some of these results are doubtful; see the notes after them."], "r²SCAN+rVV10": {"reaction_energy_eV": -2.49}, "notes_on_the_results": {"doubts": ["Its saddle is very loose, or another motion's.", "Its reaction energy is that of a lower form of the product, to which no way was calculated."]}}]}, "SiO₂": {"whole_molecule": {"held_by": "2 hydrogen bonds between its O and the face's H", "shortest_distances_Å": {"its O to the face's H": 1.9}, "bader_charge_of_the_bound_molecule_e": 0.0, "binding_energy_eV": {"r²SCAN+rVV10": -0.76, "rev-vdW-DF2": -0.64, "optB88-vdW": -0.95, "HSE06-D3(BJ)": -0.89, "ωB97M-V": -0.78, "spread": "0.31 eV (41%)"}, "vibrations": "calculated", "desorption": {"log10_prefactor_per_second_at_250_C": 17.6, "log10_rate_constant_per_second": {"r²SCAN+rVV10": [9.9, 11.4, 12.3], "rev-vdW-DF2": [11.3, 12.5, "at once"], "optB88-vdW": [7.5, 9.5, 10.8], "HSE06-D3(BJ)": [8.3, 10.1, 11.3], "ωB97M-V": [9.6, 11.1, 12.2], "spread": [3.8, 3.0, null]}}}, "fastest_reaction_by_r²SCAN+rVV10_at_250_C": {"equation": "Mo(CO)₆ → Mo(CO)₅* + CO", "sort": "loss of its CO to the gas", "lengths_at_its_top_Å": {"Mo–C, parting": 3.02, "Mo–O, forming": 2.88}, "reaction_energy_with_the_by_product_in_the_gas_eV": {"r²SCAN+rVV10": 0.25, "rev-vdW-DF2": 0.41, "optB88-vdW": 0.06, "HSE06-D3(BJ)": 0.16, "ωB97M-V": 0.05, "spread": "0.36 eV (144%)"}, "desorption_barrier_of_the_by_product_eV": {"r²SCAN+rVV10": 0.11, "rev-vdW-DF2": 0.09, "optB88-vdW": 0.14, "HSE06-D3(BJ)": 0.12, "ωB97M-V": 0.11, "spread": "0.05 eV (45%)"}, "vibrations": "calculated", "log10_prefactor_per_second_at_250_C": 13.3}}}, "inhibitor_on_the_clean_surfaces": {"TiN(100)": {"whole_molecule": {"held_by": "2 bonds between its C and the face's Ti", "shortest_distances_Å": {"its C to the face's Ti": 2.14}, "its_most_stretched_bond": "C–C, by 12%", "bader_charge_of_the_bound_molecule_e": -1.0, "binding_energy_eV": {"r²SCAN+rVV10": -1.17, "rev-vdW-DF2": -0.79, "optB88-vdW": -1.0, "spread": "0.38 eV (32%)"}, "vibrations": "calculated", "desorption": {"log10_prefactor_per_second_at_250_C": 19.0, "log10_rate_constant_per_second": {"r²SCAN+rVV10": [5.3, 7.9, 9.7], "rev-vdW-DF2": [9.9, 11.7, 12.8], "optB88-vdW": [7.4, 9.6, 11.1], "spread": [4.6, 3.8, 3.1]}}}, "fastest_reaction_by_r²SCAN+rVV10_at_250_C": {"equation": "BuCCH → C₆H₉* + H*, by C–H scission, on the face's metal atoms", "doubts": ["Some of these results are doubtful; see the notes after them."], "sort": "scission of its C–H bond on the face's metal atoms", "lengths_at_its_top_Å": {"C–H, parting": 1.66}, "bader_charge_of_the_gas's_atoms_at_its_end_e": -1.18, "vibrations": "calculated", "log10_prefactor_per_second_at_250_C": 14.1, "notes_on_the_results": {"doubts": ["By r²SCAN+rVV10 at 250 °C its H could return within a second, so its rate holds only if that H is carried off.", "Its reaction energy is that of a lower form of the product, to which no way was calculated."]}}, "other_reactions": [{"equation": "BuCCH → C₆H₁₀*, with new covalent bonds", "notes_on_the_results": {"doubts": ["At 250 °C its product mostly falls back."]}}, {"equation": "BuCCH → C₆H₉* + H*, by C–H scission, with the H going to the face's N", "notes_on_the_results": {"doubts": ["At 250 °C its product mostly falls back."]}}]}, "SiO₂": {"whole_molecule": {"held_by": "no bond or hydrogen bond, going by distances", "shortest_distances_Å": {"its C to the face's H": 2.22}, "bader_charge_of_the_bound_molecule_e": 0.07, "binding_energy_eV": {"r²SCAN+rVV10": -0.96, "rev-vdW-DF2": -0.89, "optB88-vdW": -1.14, "HSE06-D3(BJ)": -1.02, "ωB97M-V": -0.97, "spread": "0.25 eV (26%)"}, "vibrations": "calculated", "desorption": {"log10_prefactor_per_second_at_250_C": 17.2, "log10_rate_constant_per_second": {"r²SCAN+rVV10": [7.2, 9.1, 10.4], "rev-vdW-DF2": [8.0, 9.8, 11.0], "optB88-vdW": [5.0, 7.3, 8.9], "HSE06-D3(BJ)": [6.4, 8.5, 9.9], "ωB97M-V": [7.0, 9.0, 10.3], "spread": [3.0, 2.5, 2.1]}}}, "fastest_reaction_by_r²SCAN+rVV10_at_250_C": {"equation": "O–H* + BuCCH → O–(BuCCH·H)*", "doubts": ["Some of these results are doubtful; see the notes after them."], "sort": "addition of the face's O–H across its C≡C bond", "lengths_at_its_top_Å": {"O–H, parting": 1.58, "H–C, forming": 1.16, "C–O, forming": 2.35}, "bader_charge_of_the_gas's_atoms_at_its_end_e": 0.61, "vibrations": "calculated", "log10_prefactor_per_second_at_250_C": 11.5, "notes_on_the_results": {"doubts": ["Its reaction energy is that of a lower form of the product, to which no way was calculated."]}}, "other_reactions": [{"equation": "BuCCH → C₆H₉* + H*, by C–H scission, opening one of the face's Si–O bonds", "doubts": ["Some of these results are doubtful; see the notes after them."], "notes_on_the_results": {"doubts": ["A stretch of its way has no located saddle, and a higher one may lie there.", "Its reaction energy is that of a lower form of the product, to which no way was calculated."]}}, {"equation": "BuCCH → C₆H₁₀(HO)*, with what it took from the face in brackets", "doubts": ["Some of these results are doubtful; see the notes after them."], "notes_on_the_results": {"doubts": ["Its reaction energy is that of a lower form of the product, to which no way was calculated."]}}]}}, "inhibitor_layers": {"TiN(100)": {"form": "a layer of C₆H₉ from BuCCH, held by C–Ti bonds (BuCCH → C₆H₉* + ½ H₂)", "doubts": ["Some of these results are doubtful; see the notes after them."], "molecules_in_the_cell": 10, "molecules_per_nm2": 5.6, "height_Å": 8.6, "bonds_to_the_face": {"C–Ti": {"for_each_molecule": 1.0, "mean_Å": 2.06}}, "share_of_the_face_hidden_from_above": 1.0, "widest_opening_from_above_Å": 0.0, "widest_opening_with_one_missing_Å": 0.3, "energy_of_adding_the_first_eV": {"r²SCAN+rVV10": -0.82, "rev-vdW-DF2": -0.55, "optB88-vdW": -0.74, "spread": "0.27 eV (33%)"}, "loss_by_H₂": {"equation": "C₆H₉* + H₂ → BuCCH + H*", "note": "In r²SCAN+rVV10 its top is crossed far faster than this, and the rate is set by the escape of what leaves.", "reaction_energy_with_the_by_product_adsorbed_eV": {"r²SCAN+rVV10": 0.14, "rev-vdW-DF2": 0.19, "optB88-vdW": 0.2, "spread": "0.06 eV (43%)"}, "reaction_energy_with_the_by_product_in_the_gas_eV": {"r²SCAN+rVV10": 1.56, "rev-vdW-DF2": 1.41, "optB88-vdW": 1.79, "spread": "0.38 eV (24%)"}, "the_same_with_the_product_settled_to_a_lower_form_which_the_rates_do_not_use_eV": {"r²SCAN+rVV10": 1.07, "rev-vdW-DF2": 0.91, "optB88-vdW": 1.22, "spread": "0.31 eV (29%)"}, "vibrations": "calculated"}, "notes_on_the_results": {"doubts": ["At 200 °C, with the inhibitor at 100 Pa and what it gives off at 0.1 Pa, this layer's free energy is about 0.5 eV a cell above that of a layer of 6 molecules, by r²SCAN+rVV10 and a lone molecule's thermal terms. So it would fill only with more of the inhibitor, or less of that gas.", "The program warned of the cell with 7 molecules (density in vacuum).", "The program warned of the cell with 8 molecules (density in vacuum).", "The program warned of the cell with 9 molecules (density in vacuum).", "The program warned of the cell with 10 molecules (density in vacuum).", "The program warned of the cell with 11 molecules (density in vacuum).", "The program warned of the layer with a hole (density in vacuum)."]}}, "SiO₂": {"form": "a layer of C₆H₁₁ from BuCCH, held by C–O bonds, in place of some of the face's H (BuCCH + H* → C₆H₁₁*)", "molecules_in_the_cell": 5, "molecules_per_nm2": 3.4, "height_Å": 4.6, "bonds_to_the_face": {"C–O": {"for_each_molecule": 1.0, "mean_Å": 1.38}}, "share_of_the_face_hidden_from_above": 0.9, "widest_opening_from_above_Å": 2.2, "widest_opening_with_one_missing_Å": 3.0, "face's_protons_left_in_the_cell": {"O–H": 1}, "energy_of_adding_the_first_eV": {"r²SCAN+rVV10": -1.94, "rev-vdW-DF2": -1.84, "optB88-vdW": -2.04, "HSE06-D3(BJ)": -2.02, "ωB97M-V": -1.85, "spread": "0.20 eV (10%)"}, "notes_on_the_results": {"doubts": ["By r²SCAN+rVV10 this form wouldn't be taken up in 100 s at 100 Pa and then stay for a second, between 100 and 300 °C, so the layer may not form."]}}}, "precursor_on_a_full_layer": {"TiN(100)": {"cell": "1.78 nm², with 310 atoms in the slab and its layer, 2×2 k-points and a cutoff of 540 eV", "not_searched": ["No attack on the inhibitor was searched, since none of the usual sorts suits it and this precursor.", "The clean face's reaction Mo(CO)₆ → MoC₆O₆*, with new covalent bonds wasn't searched here."], "whole_molecule": {"held_by": "no bond or hydrogen bond, going by distances", "shortest_distances_Å": {"its O to an inhibitor's H": 2.73}, "height_of_its_Mo_above_the_undisturbed_layer's_highest_heavy_atom_Å": 3.6, "bader_charge_of_the_bound_molecule_e": -0.02, "binding_energy_eV": {"r²SCAN+rVV10": -0.34, "rev-vdW-DF2": -0.28, "optB88-vdW": -0.45, "spread": "0.17 eV (50%)"}, "vibrations": "estimated", "desorption": {"log10_rate_constant_per_second": {"r²SCAN+rVV10": ["at once", "at once", "at once"], "rev-vdW-DF2": ["at once", "at once", "at once"], "optB88-vdW": [12.4, "at once", "at once"]}}}}, "SiO₂": "It wasn't calculated, since this layer isn't shown to stay at any of these temperatures, by any of the methods."}, "precursor_on_a_layer_with_one_molecule_missing": {"TiN(100)": {"cell": "1.78 nm², with 295 atoms in the slab and its layer, 2×2 k-points and a cutoff of 540 eV", "not_searched": ["No attack on the inhibitor was searched, since none of the usual sorts suits it and this precursor.", "The clean face's reaction Mo(CO)₆ → MoC₆O₆*, with new covalent bonds wasn't searched here."], "whole_molecule": {"held_by": "no bond or hydrogen bond, going by distances", "shortest_distances_Å": {"its O to an inhibitor's H": 2.58}, "height_of_its_Mo_above_the_undisturbed_layer's_highest_heavy_atom_Å": 1.3, "bader_charge_of_the_bound_molecule_e": -0.03, "binding_energy_eV": {"r²SCAN+rVV10": -0.63, "rev-vdW-DF2": -0.51, "optB88-vdW": -0.79, "spread": "0.28 eV (44%)"}, "vibrations": "estimated", "desorption": {"log10_prefactor_per_second_at_250_C": 16.4, "log10_rate_constant_per_second": {"r²SCAN+rVV10": [10.2, 11.4, 12.2], "rev-vdW-DF2": [11.7, 12.6, "at once"], "optB88-vdW": [8.3, 9.9, 10.9], "spread": [3.4, 2.7, null]}}}}, "SiO₂": "It wasn't calculated, since this layer isn't shown to stay at any of these temperatures, by any of the methods."}, "comparison": {"about": "These are calculated steps on ideal slabs, and no forecast of whether or where a film grows, even where the methods agree. A rule that we built on such steps called 22 of 50 published cases of selective deposition rightly (44%), where always saying “no selectivity” gets 25. What follows comes from the same states as the rates above. The precursor's uptake is how often an empty site gains it for at least a second. Where the bound molecule stays that long, every collision is assumed to count, less any that a calculated saddle before that state turns back. Otherwise it's the collisions times the chance of its likeliest reaction that leaves its central atom there. It has a range where a product can fall back or carry that atom off, or where the whole molecule, if it ignored its neighbours, would fill most sites but leaves within a second, as the further step that uses that state up takes a second or no time. Where r²SCAN+rVV10 has a by-product leave within that second, its calculated exit is the further step, and gives no range. By our own criterion the inhibitor stays where a lone molecule takes the layer's form within 100 s at 100 Pa, and then can't return to the gas within a second. A form that loses an H to a metal, or an acidic one to a bare metallic nitride's N or a metal's adsorbed O (whose hop to the metal is assumed), stays instead unless it's over 0.2 eV uphill in free energy, with that H adsorbed or gone as H₂ at 0.1 Pa, and always where we lack the H's energy. The layer is then taken to be complete, unless heat removes one of its molecules, or takes one over the top of a scission on a metal (other than a β hydrogen's), within a second, which may only thin it, and the precursor then has no rate. Nor has it where a form that wouldn't last crosses such a top, or loses one of two fragments other than H, sooner than it returns to the gas. Otherwise, where no form stays the surface is taken to be clean, though a few molecules may still break there, and where only another form does, whose layer wasn't calculated, the precursor has no rate. A layer is full by our own cut-off on what a further molecule gains, and a missing molecule's site is as it was before the inhibitor came. Further bonds, cross-links and reactions of a molecule's leftover ligands are left out, and only a few sorts of loss were searched. A form that has given off a by-product is assumed not to return, though on a hydroxylated oxide it might, by taking a neighbouring OH's proton.", "the_inhibitor's_fate": {"TiN(100)": {"note": "These leave out its decomposition, which has no calculated rate.", "r²SCAN+rVV10": ["stays but may not fill its layer", "stays but may not fill its layer", "stays but may not fill its layer"], "rev-vdW-DF2": ["reacts too slowly to stay", "stays but may not fill its layer", "stays only if its by-product can't return"], "optB88-vdW": ["stays unless it decomposes", "stays unless it decomposes", "stays but may not fill its layer"]}, "SiO₂": {"r²SCAN+rVV10": ["reacts too slowly to stay", "reacts too slowly to stay", "reacts too slowly to stay"], "rev-vdW-DF2": ["reacts too slowly to stay", "reacts too slowly to stay", "reacts too slowly to stay"], "optB88-vdW": ["reacts too slowly to stay", "reacts too slowly to stay", "reacts too slowly to stay"], "HSE06-D3(BJ)": ["reacts too slowly to stay", "reacts too slowly to stay", "reacts too slowly to stay"], "ωB97M-V": ["reacts too slowly to stay", "reacts too slowly to stay", "reacts too slowly to stay"]}}, "log10_of_the_precursor's_uptake_on_TiN(100)_over_that_on_SiO₂": {"without the inhibitor": {"r²SCAN+rVV10": [9.9, 8.8, 7.8], "rev-vdW-DF2": [11.5, "7.5 to 9.5", "3.9 to 7.8"], "optB88-vdW": [7.1, 6.4, "3.2 to 6.1"], "spread": [4.4, 3.1, 4.6]}}, "at_250_C": {"the inhibitor": "By r²SCAN+rVV10, on TiN(100) the inhibitor stays but may not fill its layer, and on SiO₂ it reacts too slowly to stay. On TiN(100) the layer's form lasts only if the H that it loses is carried off. On TiN(100) the full layer's free energy is about 0.7 eV a cell above that of 6 of its 10 molecules, with its by-product at 0.1 Pa, so it may not fill. On TiN(100) no rate is given for the layer's loss by heat.", "without the inhibitor": "By r²SCAN+rVV10, on TiN(100) the precursor is taken up by reacting (Mo(CO)₆ → Mo(CO)₅* + CO* (one of its paths)), at about 10^4 s⁻¹. On TiN(100) part of that reaction's way has no calculated top, so the rate may be too high. On SiO₂ the precursor is taken up by reacting (Mo(CO)₆ → Mo(CO)₅* + CO), at about 10^-5 s⁻¹. Its calculated uptake is at least tenfold faster on TiN(100) by all 3 methods."}}, "run_times": {"about": "Measured hours of all the calculations that this pair draws on, most of which other records share. A card is a GPU.", "programs": ["dft", "dft", "PET-MAD-S 1.6.0", "simple-dftd3 1.7"], "r²SCAN+rVV10": {"core_hours": 2311.37}, "rev-vdW-DF2": {"core_hours": 184.04}, "optB88-vdW": {"core_hours": 272.27}, "HSE06-D3(BJ)": {"core_hours": 14.7, "card_hours": 0.05}, "ωB97M-V": {"core_hours": 41.94, "card_hours": 0.12}, "searches, and other runs": {"core_hours": 688.43, "card_hours": 0.33}}}